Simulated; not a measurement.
{"material": "amorphous Sn₅₆Ga₂₄Zn₂₀ oxide", "family": "amorphous oxide semiconductors", "design": {"base": "Sn", "second": "Ga", "second_percent": 24, "third": "Zn", "third_percent": 20, "fourth": null, "fourth_percent": 0}, "nominal_atomic_percent": {"Ga": 8.96, "O": 62.69, "Sn": 20.9, "Zn": 7.46}, "method": "One cell of this glass, which learned potentials quenched from the melt and DFT then relaxed. One cell's values scatter about the glass's. Springs kept the hot anions from pairing. So fast a quench leaves more disorder than a real glass has, and the composition may really crystallise or unmix. VASP then calculated the cells in r²SCAN+rVV10 at one k-point, without spin. A cell counts as relaxed if no force is over 0.15 eV/Å. A learned potential proposes how the ions follow a strain or a field, and directions in which it slides are pinned. That can leave one cell's modulus a fifth too high. The moduli are Voigt's averages, an upper bound. Neighbours are counted within 1.32 times the cation's usual distance to its three nearest anions, and their means are over the cations. The mean bond length averages each kind of bond's median. The formation energy is from the elements' crystals and molecules, whose runs had their own cutoff and k-meshes, with no correction. The electrons' responses are plain r²SCAN's. ε∞ is from our DFT code, by perturbation theory on a 3×3×3 mesh, with the cells as VASP had relaxed them. The ions' part of κ is VASP's, with Born charges from a finite field at one k-point. The spectrum is VASP's, of independent electrons on a 3×3×3 mesh, with the empty bands raised by HSE06's shift. Tauc's line is fitted where α is 30,000 to 200,000 per cm, and no gap is given where it ends well below the cells' lowest transitions. The index is at 633 nm, from our DFT code's ε∞, with that spectrum's dispersion.", "check_against_measurements": {"summary": "Against measurements on dense films and bulk glasses of oxides and oxynitrides, this method's mean error, and its root-mean-square error in a change, were: density 1% low and 5% (45 cases); Young's modulus 18% low and 21% (29 cases); index 1% high and 3% (34 cases); dielectric constant κ 3% low and 37% (76 cases); Tauc gap 13% low and 23% (31 cases, and 1 with no value). Over amorphous materials of all sorts, they were 1% high and 2% for 50 bond lengths, and 1% high and 13% for 53 coordination numbers. No formation energy or thermal conductivity was compared. Those cases had ε∞ from VASP's finite field at one k-point, so the index and κ with our DFT code's ε∞ haven't been compared with measurements.", "properties": {"density": {"bar": "met", "least_change_taken_as_resolved": "12%"}, "Young's modulus": {"bar": "missed, with an error in a change of 21% (23% among films), against a bar of 11% and 64% for predicting no change", "least_change_taken_as_resolved": "26%"}, "refractive index": {"bar": "missed, with an error in a change of 4.1% among films, against a bar of 3.5% and 19% for predicting no change", "least_change_taken_as_resolved": "7%"}, "dielectric constant κ": {"bar": "missed, with an error in a change of 37% (45% among films), against a bar of 15% and 90% for predicting no change", "least_change_taken_as_resolved": "57%"}, "mean bond length": {"bar": "missed, with an error in a change of 2.7% among films, against a bar of 2% and 22% for predicting no change", "least_change_taken_as_resolved": "4%"}, "mean coordination number": {"bar": "missed, with an error in a change of 13% (15% among films), against a bar of 10% and 69% for predicting no change", "least_change_taken_as_resolved": "17%"}}}, "atoms_in_the_cell": {"Ga": 8, "O": 62, "Sn": 21, "Zn": 8}, "density_g_per_cm3": 6.081, "youngs_modulus_gpa": 102.625, "mean_coordination": 5.243, "mean_bond_length_angstrom": 2.015, "formation_energy_ev_per_atom": -1.773, "static_dielectric_constant": 13.62, "refractive_index": 2.064, "bulk_modulus_gpa": 105.543, "shear_modulus_gpa": 38.352, "electronic_dielectric_constant": 4.073, "hse06_gap_between_levels_at_gamma_ev": 2.498, "failures": [], "structure_from_the_learned_potential": {"cubic_cell_side_angstrom": 10.764, "positions_angstrom": {"Ga": [[2.191, 3.339, 2.808], [4.34, 7.388, 10.694], [9.296, 5.355, 2.089], [6.33, 10.283, 6.074], [9.59, 2.603, 6.923], [3.543, 4.542, 0.629], [10.297, 6.584, 4.563], [1.593, 1.616, 5.667]], "O": [[7.012, 9.459, 7.609], [7.08, 7.966, 1.686], [2.618, 0.234, 0.089], [3.935, 8.432, 9.206], [7.986, 3.388, 6.255], [7.085, 4.856, 2.753], [1.267, 5.968, 4.4], [2.686, 7.676, 6.337], [0.121, 5.57, 9.393], [6.261, 2.302, 0.961], [6.569, 6.669, 6.695], [4.377, 6.181, 4.091], [7.953, 9.628, 10.0], [5.292, 5.267, 0.907], [9.501, 0.968, 0.81], [5.161, 3.664, 6.91], [6.263, 10.577, 4.226], [0.834, 10.474, 1.932], [4.422, 5.74, 8.391], [9.468, 6.441, 6.193], [5.799, 1.149, 6.681], [8.844, 3.512, 0.919], [0.118, 5.201, 1.12], [3.209, 0.685, 4.939], [1.033, 2.675, 10.207], [0.403, 3.014, 6.094], [4.401, 0.544, 2.113], [0.176, 8.52, 4.499], [6.119, 7.346, 9.98], [0.241, 0.788, 4.48], [8.203, 9.237, 5.299], [1.494, 7.691, 1.754], [0.681, 2.486, 2.241], [4.829, 9.157, 6.125], [1.355, 10.39, 6.531], [2.611, 5.073, 2.203], [9.269, 0.814, 6.67], [8.32, 6.855, 8.697], [9.489, 7.085, 2.944], [4.266, 7.574, 1.743], [8.203, 5.865, 0.542], [8.179, 1.983, 3.377], [9.485, 4.687, 3.868], [1.303, 7.871, 9.103], [6.754, 4.167, 9.296], [10.042, 8.126, 0.461], [3.945, 3.276, 9.913], [5.522, 0.348, 10.035], [9.515, 3.693, 8.412], [2.908, 2.206, 7.062], [5.752, 2.794, 4.148], [2.652, 3.163, 4.609], [2.123, 5.129, 7.455], [9.246, 10.044, 3.069], [9.843, 9.022, 7.34], [10.721, 0.067, 9.234], [6.542, 7.602, 4.122], [2.854, 6.108, 10.432], [2.869, 8.857, 3.696], [7.055, 10.66, 1.786], [7.894, 1.527, 9.04], [3.483, 2.892, 1.538]], "Sn": [[5.82, 6.505, 2.6], [8.084, 7.775, 10.676], [6.984, 4.184, 0.556], [7.504, 0.678, 0.009], [10.146, 10.073, 5.587], [9.994, 1.246, 2.773], [4.172, 1.455, 0.269], [6.12, 1.293, 2.858], [6.402, 5.937, 8.521], [8.204, 7.916, 6.887], [7.774, 3.715, 4.329], [10.634, 8.723, 2.413], [3.535, 3.848, 8.071], [0.832, 6.791, 0.026], [2.821, 6.986, 8.163], [0.703, 0.829, 0.092], [7.42, 9.193, 3.281], [4.438, 2.228, 5.635], [2.946, 9.516, 5.574], [10.285, 3.882, 10.314], [2.695, 6.844, 3.19]], "Zn": [[0.817, 9.49, 8.278], [2.814, 10.243, 2.274], [9.831, 5.536, 7.83], [8.895, 10.643, 8.409], [6.763, 2.564, 7.793], [5.128, 7.307, 5.517], [5.588, 9.482, 8.953], [1.558, 4.545, 5.658]]}}, "structure_relaxed_by_dft": {"cubic_cell_side_angstrom": 10.763, "positions_angstrom": {"Ga": [[2.181, 3.345, 2.811], [4.345, 7.351, 10.685], [9.286, 5.362, 2.098], [6.265, 10.315, 6.099], [9.569, 2.59, 6.936], [3.543, 4.523, 0.628], [10.294, 6.588, 4.562], [1.583, 1.611, 5.68]], "O": [[7.02, 9.457, 7.572], [7.08, 7.958, 1.678], [2.628, 0.247, 0.067], [3.939, 8.423, 9.2], [7.969, 3.416, 6.27], [7.063, 4.858, 2.756], [1.264, 5.961, 4.391], [2.657, 7.672, 6.336], [0.133, 5.567, 9.392], [6.26, 2.301, 0.966], [6.566, 6.674, 6.681], [4.373, 6.164, 4.1], [7.95, 9.623, 9.98], [5.288, 5.276, 0.885], [9.506, 0.98, 0.795], [5.127, 3.716, 6.883], [6.318, 10.566, 4.25], [0.85, 10.469, 1.91], [4.422, 5.745, 8.42], [9.482, 6.431, 6.204], [5.766, 1.195, 6.693], [8.842, 3.514, 0.944], [0.123, 5.208, 1.136], [3.209, 0.684, 4.942], [1.064, 2.696, 10.201], [0.384, 3.012, 6.1], [4.422, 0.516, 2.108], [0.237, 8.528, 4.484], [6.129, 7.344, 9.963], [0.229, 0.797, 4.474], [8.295, 9.14, 5.243], [1.501, 7.686, 1.754], [0.668, 2.493, 2.225], [4.786, 9.166, 6.16], [1.347, 10.402, 6.534], [2.618, 5.076, 2.201], [9.23, 0.802, 6.636], [8.325, 6.85, 8.69], [9.463, 7.114, 2.949], [4.257, 7.562, 1.743], [8.205, 5.856, 0.53], [8.178, 2.0, 3.389], [9.471, 4.696, 3.88], [1.317, 7.884, 9.122], [6.741, 4.161, 9.289], [10.04, 8.116, 0.464], [3.958, 3.26, 9.909], [5.525, 0.334, 10.032], [9.515, 3.674, 8.439], [2.9, 2.205, 7.088], [5.745, 2.787, 4.15], [2.647, 3.171, 4.62], [2.117, 5.137, 7.452], [9.261, 10.05, 3.049], [9.858, 9.018, 7.342], [10.738, 0.106, 9.21], [6.517, 7.608, 4.121], [2.838, 6.088, 10.43], [2.904, 8.847, 3.691], [7.078, 10.654, 1.797], [7.892, 1.531, 9.039], [3.491, 2.871, 1.557]], "Sn": [[5.809, 6.507, 2.6], [8.086, 7.769, 10.665], [6.981, 4.179, 0.551], [7.503, 0.672, 0.007], [10.157, 10.062, 5.576], [9.982, 1.253, 2.765], [4.185, 1.452, 0.272], [6.126, 1.278, 2.869], [6.404, 5.934, 8.503], [8.216, 7.909, 6.878], [7.756, 3.727, 4.339], [10.651, 8.727, 2.407], [3.52, 3.855, 8.081], [0.838, 6.79, 0.028], [2.818, 6.986, 8.162], [0.715, 0.843, 0.085], [7.45, 9.167, 3.284], [4.409, 2.261, 5.629], [2.915, 9.511, 5.563], [10.295, 3.885, 10.336], [2.695, 6.838, 3.198]], "Zn": [[0.823, 9.492, 8.285], [2.823, 10.231, 2.264], [9.829, 5.513, 7.832], [8.898, 10.641, 8.394], [6.745, 2.586, 7.807], [5.108, 7.318, 5.519], [5.609, 9.453, 8.96], [1.526, 4.547, 5.664]]}}, "run_times": ["r²SCAN response to a field in our DFT code, 4 runs (99 to 102 atoms): 26 to 31 s each on one H100."]}